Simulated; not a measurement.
{"formula": "Ag2PdCr2O6", "space_group": "C2/m", "property": "altermagnetism and spin splitting", "method": {"name": "r²SCAN+U (U = 1 eV on Cr)", "program": "dft", "known_error": "Its classing of a given order agreed with a second analysis for all 137 antiferromagnets in our tests, so it is as sure as the calculated order and structure."}, "notes": ["These values belong to the calculated collinear order, which may well not be the real one, and another order would have others.", "The remaining notes are on the crystal's structure and ground state.", "In our tests on oxides, the gap in r²SCAN with a U missed measured ones by 0.5 eV on average, and was about as often too wide as too narrow.", "r²SCAN+U can choose the wrong magnetic order, or give one to a crystal that really has none."], "structure": {"cell": {"a": 5.185, "b": 8.944, "c": 6.387, "beta": 104.16}, "sites": [["Ag", "4g", 0, 0.1656, 0], ["Pd", "2c", 0, 0, 0.5], ["Cr", "4h", 0, 0.3384, 0.5], ["O", "4i", 0.3851, 0, 0.6625], ["O", "8j", 0.1191, 0.1685, 0.3366]], "relaxed_in": "r²SCAN+U (U = 1 eV on Cr)", "starting_structure": "a calculated one from the Alexandria database"}, "values": {"is_altermagnet": false, "largest_spin_moment_within_a_sphere_μB": 2.39}, "ground_state": {"method": "r²SCAN+U", "program": "dft", "energy_above_hull_meV_per_atom": 43, "magnetic_order": "antiferromagnetic"}, "notes_on_the_results": {"notes": ["In the calculated order, spins are opposed in all of the Cr–Cr pairs at 2.89 Å and in all at 3.04 Å. The real crystal's pattern can be another.", "It isn't an altermagnet, since an inversion takes one spin's atoms to the other's, which makes the two spins' bands the same at every k-point. None of the orders that were searched is one."]}}